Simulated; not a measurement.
{"formula": "Fe2Co3Ir2", "space_group": "C2/m", "property": "Bader charges", "method": {"name": "r²SCAN, with Bader's analysis of the density", "program": "our DFT code", "known_error": "In our tests on over 100 crystals, our DFT code's and VASP's mean charges of an element differed by 0.01 e in the median, and by about 0.3 e at most, in perchlorates, where our DFT code's match a calculation with all the electrons."}, "notes": ["A Bader charge is not an oxidation state: in a salt it's usually smaller, and in an alloy it also counts how the atoms share the space.", "Our own script averages the atoms' charges, and gives any maximum of the density on a bond between two like atoms of a non-metal or metalloid to those atoms.", "Electrons between the atoms, as in an electride, count as an atom's unless the density has a maximum there.", "The values leave out spin–orbit coupling.", "The remaining notes are on the crystal's structure and ground state.", "r²SCAN puts the magnetic metals Cr, Fe and Co too low in energy beside many of their compounds, so one that has been made can seem unstable, most of all where that element is among its competing phases.", "r²SCAN can give a metal moments that are too large, or that the real one lacks, and can choose the wrong order."], "caution": "The crystal's structure or ground state is in some doubt; see the notes after the results.", "structure": {"cell": {"a": 8.342, "b": 3.61, "c": 5.782, "beta": 97.65}, "sites": [["Fe", "4i", 0.4252, 0, 0.2688], ["Co", "2a", 0, 0, 0], ["Co", "4i", 0.2883, 0, 0.8642], ["Ir", "4i", 0.1415, 0, 0.4268]], "relaxed_in": "r²SCAN", "starting_structure": "a calculated one from the Alexandria database"}, "values": {"mean_charges_e": {"Fe": 0.52, "Co": 0.1, "Ir": -0.68}, "mean_basin_volumes_Å3": {"Fe": 10.1, "Co": 11.0, "Ir": 16.5}}, "ground_state": {"method": "r²SCAN", "program": "our DFT code", "energy_above_hull_meV_per_atom": 127, "magnetic_order": "ferromagnetic", "kind_of_order_is_decided_in_this_method": false}, "notes_on_the_results": {"notes": ["The remaining notes are on the crystal's structure and ground state.", "The magnetic order is undecided, since the lowest states are too close to rank with confidence."]}, "run_times": {"this_property": ["Our DFT code, r²SCAN single point with Bader charges (7 atoms, 1,296 k-points, spin-polarised): 65 s on 16 vCPUs (AMD EPYC)."]}}